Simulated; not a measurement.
{"formula": "HfMn2Ge2", "space_group": "I4/mmm", "property": "optical response and colour of a metal", "method": {"name": "r²SCAN", "program": "dft", "known_error": "In our tests on 21 metals, its reflectance near 633 nm missed the measured one by 4 percentage points in the median, but by 19 to 28 in copper, TiN and AuAl₂, and in an earlier test by 38 in VN."}, "notes": ["The spectrum is that of independent particles, without local fields or spin–orbit coupling. The free electrons' damping isn't calculated, but taken as 0.1 eV. The transitions between bands are smeared by 0.1 eV, and their lifetimes, which would smooth peaks and dips, are left out.", "A reflectance is a flat surface's at normal incidence, and the colour is that of its mirror reflection in daylight. They and ε are means over polarisations. The film is free-standing and has that mean ε, and the sunlight is AM1.5G. The sphere is far smaller than the wavelength, and a value for a range is a mean over photon energy.", "These are the figures of the magnetic order that is given, and can change much with that order. The plasma energy and colour can be far off if the moments are false.", "The lowest plasmon is taken as the first energy at which ε₁ rises through zero with an ε₂ under 2, or under 5 if that zero is sharp. The strongest peak of energy loss can lie far higher. Over 8 eV ε₁ often grazes zero, so the plasmon can be many eV wide, and another zero could have counted. Its energy hasn't been tested against measurement.", "The remaining notes are on the crystal's structure and ground state.", "r²SCAN can give a metal moments that are too large, or that the real one lacks, and can choose the wrong order."], "structure": {"cell": {"a": 3.753, "c": 10.94}, "sites": [["Hf", "2a", 0, 0, 0], ["Mn", "4d", 0, 0.5, 0.25], ["Ge", "4e", 0, 0, 0.3901]], "relaxed_in": "r²SCAN", "starting_structure": "a calculated one from the Open Quantum Materials Database"}, "values": {"unscreened_plasma_energy_of_free_electrons_eV": 4.21, "least_unscreened_plasma_energy_over_polarisations_eV": 3.82, "polarisation_of_plasmon_and_onset": "along c", "lowest_plasmon_eV": 17.96, "interband_onset_eV": null, "reflectance_percent": {"450 nm": 45, "550 nm": 49, "633 nm": 50, "650 nm": 50}, "permittivity_at_633_nm": {"ε1": 2.6, "ε2": 18}, "interband_ε2": {"0.5 eV": 48, "0.75 eV": 36, "1 eV": 25, "1.25 eV": 23, "1.5 eV": 21, "2 eV": 18, "3 eV": 12, "5 eV": 10}, "colour_CIELAB": {"L*": 76, "a*": -1, "b*": 4, "C*": 4}, "sunlight_absorbed_by_an_opaque_piece_percent": 46, "daylight_through_a_10_nm_film_percent": 26, "width_of_hyperbolic_range_eV": 0.0, "absorption_of_a_small_sphere_in_water_um2_per_um3": {"400 to 700 nm": 16, "700 to 1350 nm": 6.0}, "mean_interband_ε2_from_800_to_2500_nm": 30}, "ground_state": {"method": "r²SCAN", "program": "dft", "energy_above_hull_meV_per_atom": 110, "magnetic_order": "ferromagnetic"}, "notes_on_the_results": {"notes": ["The free electrons' plasma energy is 4.21 eV (3.8 across c and 4.9 along c). The plasmon is given for light polarised along c, where the crystal conducts best. That polarisation's ε₁ first rises through zero at 1.85 eV, but with an ε₂ of 17 that is too damped to count as a plasmon. The lowest zero that is sharp, or has little loss, is the plasmon at 17.96 eV.", "Up to 8 eV, the mean ε₂ of the transitions between bands has a local peak of 12 at 5.5 eV. For light polarised along c, the ε₂ of the transitions between bands is already over 1 at 0.3 eV, the lowest energy that is looked at, so no onset is given. A clear window, in which it stays under 1 just above the plasmon, is looked for only where the plasmon lies under 5 eV.", "The absorption of a small sphere of it in water has no strong, clear peak between 0.5 and 5 eV, but rises to 37 μm² per μm³ by 5 eV. The sphere's plasmon needs ε₁ near −3.5 and a small ε₂.", "From 0.95 eV to 1.85 eV, ε₁ is negative for one polarisation and positive for another, and that is the widest of several such stretches. But to count as hyperbolic it has to be larger in size than ε₂ in both, and no such range is 0.05 eV wide. Within that stretch it comes nearest at 1.26 eV, where ε is 5.5 + 24i across c and −8.9 + 22i along c."]}, "run_times": {"this_property": ["r²SCAN single point with independent-particle optics (5 atoms, 1,600 k-points, 800-point k-mesh for the optics, 84 bands, k·p interpolation between the k-points, spin-polarised): 2.0 min on 4 vCPUs (Intel Xeon)."]}}